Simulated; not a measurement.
{"formula": "C8H15FN6O4S", "space_group": "P-1", "property": "band gap", "method": {"name": "HSE06, without phonons or spin–orbit coupling, but for the values that name the coupling", "program": "dft", "known_error": "In our tests on crystals of molecules or rare-gas atoms, HSE06's gap was 2 to 4.6 eV narrower than our G₀W₀'s and 3.8 narrower than one measured band gap, though 0.3 above one edge of absorption."}, "notes": ["Coordinates of k are in the reciprocal axes of the conventional cell."], "values": {"band_gap_eV": 4.54, "gap_type": "indirect", "valence_top_at": "Γ", "conduction_bottom_at": "zone-boundary point k = (0.5, −0.5, 0)", "least_direct_gap_eV": 4.61, "least_direct_gap_at": "zone-boundary point k = (0.5, 0, 0)", "band_gap_with_spin_orbit_eV": 4.54}, "structure": {"cell": {"a": 8.345, "b": 8.386, "c": 10.493, "alpha": 111.85, "beta": 95.81, "gamma": 104.56}, "sites": [["C", "2i", 0.0543, 0.1395, 0.4148], ["C", "2i", 0.1688, 0.1912, 0.0719], ["C", "2i", 0.1936, 0.6296, 0.1992], ["C", "2i", 0.2478, 0.2741, 0.8874], ["C", "2i", 0.2801, 0.9207, 0.5759], ["C", "2i", 0.3254, 0.1792, 0.102], ["C", "2i", 0.4038, 0.5642, 0.3411], ["C", "2i", 0.4484, 0.2224, 0.0252], ["H", "2i", 0.0159, -0.0061, 0.3513], ["H", "2i", 0.0449, 0.4168, 0.7709], ["H", "2i", 0.0161, 0.2579, 0.9416], ["H", "2i", 0.0849, 0.1723, 0.527], ["H", "2i", 0.0971, 0.5188, 0.3265], ["H", "2i", 0.0702, 0.1667, 0.1287], ["H", "2i", 0.1623, 0.211, 0.3856], ["H", "2i", 0.2471, 0.888, 0.464], ["H", "2i", 0.2926, 0.0614, 0.6397], ["H", "2i", 0.313, 0.7476, 0.0045], ["H", "2i", 0.3502, 0.8116, 0.867], ["H", "2i", 0.3551, 0.3906, 0.6994], ["H", "2i", 0.3961, 0.8904, 0.6001], ["H", "2i", 0.3908, 0.4692, 0.566], ["H", "2i", 0.4418, 0.6662, 0.188], ["O", "2i", 0.1612, 0.8458, 0.7779], ["O", "2i", 0.1726, 0.6953, 0.1121], ["O", "2i", 0.2026, 0.3092, 0.7854], ["O", "2i", 0.3048, 0.5122, 0.4091], ["N", "2i", 0.0682, 0.5632, 0.2523], ["N", "2i", 0.1314, 0.2399, 0.9655], ["N", "2i", 0.3541, 0.6248, 0.2416], ["N", "2i", 0.4051, 0.2683, 0.9201], ["N", "2i", 0.3949, 0.78, 0.9452], ["N", "2i", 0.4346, 0.4321, 0.6415], ["S", "2i", 0.1159, 0.7777, 0.6198], ["F", "2i", 0.371, 0.1333, 0.2072]], "relaxed_in": "r²SCAN+rVV10", "starting_structure": "a measured one from the Crystallography Open Database"}, "ground_state": {"method": "r²SCAN+rVV10", "program": "dft", "energy_above_hull_meV_per_atom": 152, "band_gap_eV": 3.62, "magnetic_order": "none"}, "notes_on_the_results": {"notes": ["Spin–orbit coupling doesn't change the gap in r²SCAN on this structure, and so is taken not to change HSE06's.", "The remaining notes are on the crystal's structure and ground state.", "Its volume ends 7% smaller than in the measured structure from which it began. The calculation leaves out thermal and zero-point expansion."]}, "run_times": {"this_property": ["HSE06 single point with band energies (70 atoms, 12 k-points, bands at 7 k-points): 66 s on 32 vCPUs (Intel Xeon).", "r²SCAN single point, 2 runs (70 atoms): 22 s (18 k-points) and 47 s (72 k-points) on 16 vCPUs (Intel Xeon).", "r²SCAN single point with band energies, 3 runs (70 atoms, 18 k-points): from 24 s (bands at 15 k-points) to 74 s (bands at 98 k-points) on 16 vCPUs (Intel Xeon), summing to 2.3 min.", "r²SCAN+SOC single point with band energies (70 atoms, 18 k-points, with a search for the band edges over many further k-points): 37 s on 16 vCPUs (Intel Xeon).", "Together these used 1.7 vCPU-hours.", "Of these, the runs added for a study of the band edges with spin–orbit coupling (methods run: r²SCAN, r²SCAN+SOC) used 65 vCPU-minutes.", "A calculation may also rest on runs that weren't added for it."]}}